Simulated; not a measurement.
{"formula": "BaPt2S3", "space_group": "P4_12_12", "property": "Bader charges", "method": {"name": "r²SCAN, with Bader's analysis of the density", "program": "our DFT code", "known_error": "In our tests on over 100 crystals, our DFT code's and VASP's mean charges of an element differed by 0.01 e in the median, and by about 0.3 e at most, in perchlorates, where our DFT code's match a calculation with all the electrons."}, "notes": ["Sites are numbered by element in the order of the structure's list, and are given only where an element's atoms differ by 0.05 e or more.", "A Bader charge is not an oxidation state: in a salt it's usually smaller, and in an alloy it also counts how the atoms share the space.", "Our own script averages the atoms' charges, and gives any maximum of the density on a bond between two like atoms of a non-metal or metalloid to those atoms.", "The values leave out spin–orbit coupling.", "The remaining notes are on the crystal's structure and ground state.", "The gap in r²SCAN is typically 20 to 30% too narrow, by our tests."], "structure": {"cell": {"a": 6.815, "c": 12.387}, "sites": [["Ba", "4a", 0.1768, 0.1768, 0], ["Pt", "8b", 0.0062, 0.25, 0.3749], ["S", "4a", 0.7444, 0.7444, 0], ["S", "8b", 0.165, 0.256, 0.7461]], "relaxed_in": "r²SCAN", "starting_structure": "a measured one from the Crystallography Open Database"}, "values": {"mean_charges_e": {"Ba": 1.53, "Pt": 0.17, "S": -0.62}, "charges_of_unlike_sites_e": {"S1": -0.31, "S2": -0.78}, "mean_basin_volumes_Å3": {"Ba": 28.2, "Pt": 22.5, "S": 23.5}}, "ground_state": {"method": "r²SCAN", "program": "our DFT code", "energy_above_hull_meV_per_atom": 0, "magnetic_order": "none"}, "run_times": {"this_property": ["Our DFT code, r²SCAN single point with Bader charges (24 atoms, 64 k-points): 46 s on 4 vCPUs (AMD EPYC)."]}}